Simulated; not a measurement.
{"formula": "TlAgS", "space_group": "Pnma", "property": "surface energy and band edges", "of": {"face": "(0 0 1)", "termination": "Ag, with S at 0.12 Å beneath it as cut"}, "method": {"name": "r²SCAN on a slab, with HSE06 for the band edges that are marked so", "program": "dft", "known_error": "In our tests on ten faces, ionisation energies were on average 0.4 eV off in HSE06 and 0.8 in r²SCAN, and up to 1.1 and 1.7 too low (MgO), and seven faces' affinities 0.3 and 0.4 eV off on average, and up to 0.9 and 1.2; the surface energy is untested."}, "notes": ["The slab is bare and stoichiometric. A learned potential (PET-OMat) chose its cut and starting positions, from which r²SCAN relaxed it, with its middle held. A reconstruction may have been missed.", "The remaining notes are on the crystal's structure and ground state.", "r²SCAN puts Cu's and Ag's filled d levels too high, so such a compound's gap is typically 0.6 to 1.1 eV too narrow, and can close."], "caution": "Some of these results are doubtful; see the notes after them.", "values": {"surface_energy_J_per_m2": 0.25, "ionisation_energy_eV": 3.92, "electron_affinity_eV": 3.27, "ionisation_energy_hse06_eV": 4.19, "electron_affinity_hse06_eV": 3.12, "gap_at_face_eV": 0.65, "tensile_surface_stress_averaged_over_directions_N_per_m": 0.5, "outer_atoms_move_out_from_slab_middle_A": {"Ag": -1.57}}, "structure": {"cell": {"a": 9.235, "b": 4.4, "c": 7.181}, "sites": [["Tl", "4c", -0.0011, 0.25, 0.2279], ["Ag", "4c", 0.2349, 0.25, 0.5721], ["S", "4c", 0.3053, 0.25, 0.9105]], "relaxed_in": "r²SCAN", "starting_structure": "a calculated one from the Materials Project", "slab": {"atoms": 36, "thickness_A": 21.5, "surface_cell": {"a": 4.4, "b": 9.24, "gamma": 90.0}}}, "ground_state": {"method": "r²SCAN", "program": "dft", "energy_above_hull_meV_per_atom": 13, "magnetic_order": "none"}, "notes_on_the_results": {"notes": ["Relaxing forms new Ag–S bonds of 2.40 Å in place of severed ones.", "It moves Tl atoms by up to 2.3 Å, so the values are of a face that has rearranged, and may no longer end as it was cut.", "The cut breaks 9.8 Ag–S (2.51 Å) and 4.9 Tl–S (3.15 Å) bonds per nm², besides 9.8 Tl–Ag (3.25 to 3.30 Å) and 4.9 Tl–S (3.63 Å) contacts, for the two new faces together.", "The values leave out spin–orbit coupling, which takes the crystal's gap from 0.65 to 0.56 eV, and can move both band edges.", "The remaining notes are on the crystal's structure and ground state.", "The crystal's relaxation moved far from the starting structure."]}, "run_times": {"this_property": ["The learned potential PET-OMat, first guess at the structure, which DFT may not use (12 atoms): 13 s on 4 vCPUs (AMD EPYC).", "The learned potential PET-OMat, screening and relaxations of candidate slabs, 3 runs (at most 128 atoms): from 35 s (1 face) to 5.8 min (13 faces) on 16 vCPUs, summing to 7.9 min.", "r²SCAN relaxation in a fixed cell, 6 runs (cell with vacuum): from 27 s (36 atoms, 12 k-points, 5 steps) to 44 s (24 atoms, 12 k-points, 7 steps) on 16 vCPUs, summing to 3.5 min.", "r²SCAN single point, 6 runs (cell with vacuum): from 12 s (24 atoms, 21 k-points) to 26 s (36 atoms, 28 k-points) on 16 vCPUs, summing to 1.9 min.", "r²SCAN single point, 6 runs: from 22 s (12 atoms, 126 k-points) to 46 s (24 atoms, 8 k-points, cell with vacuum) on 4 vCPUs (Intel Xeon), summing to 3.1 min.", "r²SCAN single point with band energies, 3 runs (36 atoms, cell with vacuum): from 27 s (28 k-points, bands at 21 k-points) to 56 s (28 k-points, bands at 26 k-points) on 16 vCPUs, summing to 2.0 min.", "r²SCAN single point with band energies, 2 runs (12 atoms, 72 k-points, bands at 1 k-point): 17 s each on 4 vCPUs (Intel Xeon).", "HSE06 single point with band energies (12 atoms, 72 k-points, bands at 3 k-points): 46 s on 16 vCPUs (Intel Xeon).", "HSE06 single point (12 atoms, 72 k-points): 2.0 min on 16 vCPUs (AMD EPYC).", "HSE06 single point, 3 runs (24 atoms, cell with vacuum): from 79 s (8 k-points) to 1.9 min (12 k-points) on 16 vCPUs (Intel Xeon), summing to 4.7 min.", "Together these used 6.3 vCPU-hours.", "These runs were for 3 cuts of its faces together."]}}